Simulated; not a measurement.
{"formula": "SrAl12O19", "space_group": "P6_3/mmc", "property": "electric field gradients and quadrupole couplings", "method": {"name": "r²SCAN", "program": "dft", "known_error": "In our tests on 74 crystals, 83 quadrupole couplings of various elements lay typically 10% from the measured ones, and within 25% four times in five, though small ones can be far off."}, "notes": ["The gradients are for atoms at rest. Vzz is the tensor's principal value of largest size. A coupling is the size of eQVzz/h, for the isotope's tabulated quadrupole moment Q (Stone, IAEA, INDC(NDS)-0833, 2021). A site's number counts its element's sites in the structure's order.", "The remaining notes are on the crystal's structure and ground state.", "The gap in r²SCAN is typically 20 to 30% too narrow, by our tests."], "caution": "Some of these results are doubtful; see the notes after them.", "structure": {"cell": {"a": 5.572, "c": 21.921}, "sites": [["Sr", "2c", "1/3", "2/3", 0.25], ["Al", "2a", 0, 0, 0], ["Al", "2b", 0, 0, 0.25], ["Al", "4f", "1/3", "2/3", 0.5284], ["Al", "4f", "1/3", "2/3", 0.6906], ["Al", "12k", 0.1682, 0.3364, 0.1088], ["O", "4e", 0, 0, 0.1496], ["O", "4f", "1/3", "2/3", 0.0543], ["O", "6h", 0.8184, 0.6368, 0.25], ["O", "12k", 0.1548, 0.3096, 0.552], ["O", "12k", 0.4976, 0.9952, 0.1482]], "relaxed_in": "r²SCAN", "starting_structure": "a calculated one from the Materials Project"}, "values": {"sites": {"Sr": {"Vzz_1e21_V_per_m2": -1.99, "asymmetry": 0.0, "isotope": "87Sr", "quadrupole_coupling_size_MHz": 14.7, "highest_NQR_line_MHz": 2.45}, "Al1": {"Vzz_1e21_V_per_m2": 0.101, "asymmetry": 0.0, "Vzz_axis": "along c", "isotope": "27Al", "quadrupole_coupling_size_MHz": 0.357, "highest_NQR_line_MHz": 0.107}, "Al2": {"Vzz_1e21_V_per_m2": 6.23, "asymmetry": 0.0, "Vzz_axis": "along c", "isotope": "27Al", "quadrupole_coupling_size_MHz": 22.1, "highest_NQR_line_MHz": 6.63}, "Al3": {"Vzz_1e21_V_per_m2": 0.72, "asymmetry": 0.0, "Vzz_axis": "along c (towards a neighbouring O)", "isotope": "27Al", "quadrupole_coupling_size_MHz": 2.56, "highest_NQR_line_MHz": 0.769}, "Al4": {"Vzz_1e21_V_per_m2": 0.34, "asymmetry": 0.0, "Vzz_axis": "along c", "isotope": "27Al", "quadrupole_coupling_size_MHz": 1.22, "highest_NQR_line_MHz": 0.365}, "Al5": {"Vzz_1e21_V_per_m2": 1.27, "asymmetry": 0.82, "Vzz_axis": "at 68° to its shortest bond (to O)", "isotope": "27Al", "quadrupole_coupling_size_MHz": 4.5, "highest_NQR_line_MHz": 1.23}, "O1": {"Vzz_1e21_V_per_m2": 1.22, "asymmetry": 0.0, "isotope": "17O", "quadrupole_coupling_size_MHz": 0.758, "highest_NQR_line_MHz": 0.227}, "O2": {"Vzz_1e21_V_per_m2": 3.77, "asymmetry": 0.0, "isotope": "17O", "quadrupole_coupling_size_MHz": 2.33, "highest_NQR_line_MHz": 0.699}, "O3": {"Vzz_1e21_V_per_m2": 4.51, "asymmetry": 0.05, "isotope": "17O", "quadrupole_coupling_size_MHz": 2.79, "highest_NQR_line_MHz": 0.837}, "O4": {"Vzz_1e21_V_per_m2": 3.67, "asymmetry": 0.13, "isotope": "17O", "quadrupole_coupling_size_MHz": 2.27, "highest_NQR_line_MHz": 0.68}, "O5": {"Vzz_1e21_V_per_m2": -3.82, "asymmetry": 0.7, "isotope": "17O", "quadrupole_coupling_size_MHz": 2.36, "highest_NQR_line_MHz": 0.657}}}, "ground_state": {"method": "r²SCAN", "program": "dft", "energy_above_hull_meV_per_atom": 0, "magnetic_order": "none"}, "notes_on_the_results": {"notes": ["By Löwdin's projections, Al2's p orbital along the axis of Vzz holds 0.36 electrons, and the two across it 0.43 each on average; Al3's p orbital along the axis of Vzz holds 0.36 electrons, and the two across it 0.38 each on average; Al5's p orbital along the axis of Vzz holds 0.41 electrons, and the two across it 0.42 each on average. These counts move charge from anions to cations, so they compare only between sites with like neighbours, and to about 0.03 electron. So small an imbalance says little about the gradient.", "Where the asymmetry is near 1, Vzz's sign and axis say little."]}, "run_times": {"this_property": ["r²SCAN single point with electric field gradients (64 atoms, 98 k-points): 16 s on 16 vCPUs (Intel Xeon).", "r²SCAN single point (64 atoms, 98 k-points): 18 s on 16 vCPUs (AMD EPYC).", "Together these used 9.1 vCPU-minutes."]}}